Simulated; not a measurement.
{"formula": "Ba2HfS4", "space_group": "I4/mmm", "property": "Seebeck coefficient against doping and temperature", "of": {"carriers": "electrons"}, "method": {"name": "Boltzmann equation at a constant relaxation time, on r²SCAN's bands with spin–orbit coupling and without rVV10", "program": "The DFT code and BoltzTraP2 26.3.1"}, "notes": ["BoltzTraP2 interpolated the bands from 213 k-points that symmetry leaves distinct, and misses further points near the edges by about 2 meV.", "Each mass is that of one parabolic band with as many electrons and the same conductivity or Seebeck coefficient. Those are of the electrons alone, and count the undoped crystal's own among them.", "While one sign of carrier conducts, the coefficient depends on how the relaxation time changes with energy, and not on its length. The second set of values has scattering in proportion to the density of states, which in doped crystals missed measurements by more, nearly always falling short, and sometimes had the wrong sign.", "The highest power factor is sought among the dopings of 10¹⁷ to 10²¹ per cm³ that give the coefficient the carriers' own sign, and leave the Fermi level within 0.5 eV of the gap.", "Doping only moves the Fermi level in the static crystal's bands, which is crude at 10²¹ per cm³. Phonon drag and polarons are left out, and whether the crystal can be so doped or so heated isn't calculated.", "The remaining notes are on the crystal's structure and ground state.", "The gap in r²SCAN+rVV10 is typically 20 to 30% too narrow, by our tests."], "caution": "Some of these results are doubtful; see the notes after them.", "values": {"net_doping_per_cm3": [1e+18, 1e+19, 1e+20, 1e+21], "seebeck_coefficient_microvolt_per_K": {"300 K": [-448, -251, -69, null], "600 K": [-510, -312, -119, null], "900 K": [-537, -347, -152, null]}, "seebeck_coefficient_with_scattering_by_density_of_states_microvolt_per_K": {"300 K": [-437, -241, -64, null], "600 K": [-500, -302, -109, null], "900 K": [-532, -336, -140, null]}, "seebeck_coefficient_by_axis_microvolt_per_K": {"a": {"300 K": [-449, -251, -69, null], "600 K": [-510, -312, -119, null], "900 K": [-540, -347, -152, null]}, "c": {"300 K": [-363, -166, -3, null], "600 K": [-424, -225, -38, null], "900 K": [994, -64, -108, null]}}, "conductivity_over_relaxation_time_1e18_per_ohm_m_s": {"300 K": [0.098, 0.98, 9.2, null], "600 K": [0.094, 0.93, 8.9, null], "900 K": [0.092, 0.89, 8.6, null]}, "conductivity_over_relaxation_time_by_axis_1e18_per_ohm_m_s": {"a": {"300 K": [0.15, 1.5, 14, null], "600 K": [0.14, 1.4, 13, null], "900 K": [0.14, 1.3, 13, null]}, "c": {"300 K": [0.00012, 0.001, 0.0029, null], "600 K": [5.8e-05, 0.00053, 0.0025, null], "900 K": [0.00063, 0.00041, 0.0021, null]}}, "undoped_seebeck_coefficient_microvolt_per_K": {"600 K": -651, "900 K": -477}, "undoped_seebeck_coefficient_with_scattering_by_density_of_states_microvolt_per_K": {"600 K": -988, "900 K": -674}, "undoped_seebeck_coefficient_by_axis_microvolt_per_K": {"a": {"600 K": -864, "900 K": -590}, "c": {"600 K": 1246, "900 K": 928}}, "undoped_conductivity_over_relaxation_time_1e18_per_ohm_m_s": {"600 K": 0.00023, "900 K": 0.017}, "undoped_conductivity_over_relaxation_time_by_axis_1e18_per_ohm_m_s": {"a": {"600 K": 0.00031, "900 K": 0.023}, "c": {"600 K": 6.8e-05, "900 K": 0.0038}}, "undoped_carriers_of_each_sign_per_cm3": {"600 K": 2000000000000000.0, "900 K": 1.6e+17}, "fermi_level_above_the_conduction_band_bottom_eV": {"300 K": [-0.08, -0.01, 0.1, null], "600 K": [-0.2, -0.08, 0.09, null], "900 K": [-0.33, -0.15, 0.07, null]}, "conductivity_mass_in_electron_masses": {"300 K": [0.29, 0.29, 0.31, null], "600 K": [0.3, 0.3, 0.32, null], "900 K": [0.31, 0.32, 0.33, null]}, "seebeck_mass_in_electron_masses": {"300 K": [0.71, 0.68, 0.51, null], "600 K": [0.57, 0.56, 0.48, null], "900 K": [0.5, 0.49, 0.45, null]}, "highest_power_factor_over_relaxation_time_1e10_W_per_m_K2_s": {"300 K": 7.3, "600 K": 14, "900 K": 20}, "doping_at_that_power_factor_per_cm3": {"300 K": 3e+19, "600 K": 5e+19, "900 K": 8e+19}, "seebeck_coefficient_at_that_power_factor_microvolt_per_K": {"300 K": -170, "600 K": -171, "900 K": -171}, "gap_of_these_bands_eV": 1.15}, "structure": {"cell": {"a": 4.924, "c": 15.735}, "sites": [["Ba", "4e", 0, 0, 0.3579], ["Hf", "2a", 0, 0, 0], ["S", "4c", 0, 0.5, 0], ["S", "4e", 0, 0, 0.1626]], "relaxed_in": "r²SCAN+rVV10", "starting_structure": "a calculated one from the Materials Project"}, "ground_state": {"method": "r²SCAN+rVV10", "program": "dft", "energy_above_hull_meV_per_atom": 1, "magnetic_order": "none"}, "notes_on_the_results": {"notes": ["The bands have a gap of 1.15 eV, against a gap of 1.15 eV without spin–orbit coupling.", "Within 0.3 eV of their bottom, the conduction bands have minima at Γ (one valley).", "The undoped values hang on the gap, and the coefficient above all on the assumption that electrons and holes have the same relaxation time. At 600 K they hold only for a perfect crystal, since a real one's defects can outnumber so few carriers. At 600 K the coefficient can be tens of μV/K off, since the sums count no state over 18 kT from the Fermi level. At 300 K the gap is too wide for the sums to give them.", "A null Seebeck coefficient at one doping is where the Fermi level would lie over 0.5 eV beyond the gap, which wasn't calculated.", "The values without an axis are for grains of all orientations side by side. It can conduct under 5% as well along c as it does at best, so the coefficient there is of little use, and a few carriers of the other sign can set it."], "on_the_method": {"known_error": "In our only tests with gaps over 1 eV in r²SCAN, on three oxides and TiCoSb, whose gaps reach 2.2 eV, it fell short of all 14 measured coefficients, typically by a third."}}, "run_times": {"this_property": ["r²SCAN single point, 2 runs (7 atoms): 8 s (243 k-points) and 9 s (75 k-points) on 4 vCPUs (AMD EPYC).", "r²SCAN single point with band energies, 4 runs (7 atoms, 75 k-points): from 7 s (bands at 11 k-points) to 13 s (bands at 39 k-points) on 4 vCPUs (AMD EPYC), summing to 35 s.", "r²SCAN+SOC single point with band energies, 3 runs (7 atoms, 75 k-points): from 12 s (bands at 30 k-points) to 17 s (bands at 130 k-points) on 16 vCPUs (AMD EPYC), summing to 43 s.", "BoltzTraP2, band interpolation and Boltzmann transport (7 atoms, 9 bands, 213 irreducible k-points): 4 s on 4 vCPUs (Intel Xeon).", "BoltzTraP2, band interpolation and search for valleys (7 atoms, 9 bands, 213 irreducible k-points): 2 s on 4 vCPUs (Intel Xeon).", "Together these used 15 vCPU-minutes."]}}